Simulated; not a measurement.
{"formula": "NaFeF3", "space_group": "Cmcm", "property": "infrared spectrum", "method": {"name": "r²SCAN+U (U = 2.5 eV on Fe), from the harmonic vibrations at Γ and the Born charges, with those charges from Berry phases, and with the electronic permittivity in HSE06", "program": "dft", "known_error": "In our tests of r²SCAN on 200 measured infrared and Raman lines of 41 crystals, half of the frequencies were within 1.6% and nine in ten within 7%, soft ones worst, but no intensity was compared with a measurement; none of those tests was on a magnet."}, "notes": ["In our tests HSE06's electronic permittivity was 5% below the measured one in MnO, and 7 to 25% below PBEsol+U's in four oxides.", "By symmetry, the optical modes are 4Ag + 3B1g + B2g + 4B3g, seen in Raman spectra alone; 5B1u + 5B2u + 3B3u, seen in infrared spectra alone; and 2Au, seen in neither.", "Only a few kinds of bond are examined in naming a mode's motion, so it may also stretch others.", "The lines are at their harmonic, transverse frequencies. Stability away from Γ wasn't calculated. Intensities are areas, averaged over directions and for a mole of the formula as it's written. A relative one has the largest as 100, and is null where symmetry forbids the line. Brackets give the direction of the field that is absorbed. Only the main shares of the kinetic energy are given.", "The remaining notes are on the crystal's structure and ground state.", "The measured crystal that matches it was made under high pressure, and may be only metastable at normal pressure.", "In our tests on five chlorides and bromides, the gap in r²SCAN with a U was up to 1.5 eV too narrow. We have tested no fluoride, whose gap may be several eV too narrow.", "r²SCAN+U can choose the wrong magnetic order, or give one to a crystal that really has none."], "structure": {"cell": {"a": 3.123, "b": 10.176, "c": 7.372}, "sites": [["Na", "4c", 0, 0.25, 0.25], ["Fe", "4a", 0, 0, 0], ["F", "4c", 0, 0.9159, 0.25], ["F", "8f", 0, 0.3684, 0.5588]], "relaxed_in": "r²SCAN+U (U = 2.5 eV on Fe)", "starting_structure": "a measured one from the Crystallography Open Database"}, "values": {"infrared_active_lines": 13, "strongest_line_cm-1": 330, "its_intensity_km_per_mol": 239, "total_intensity_km_per_mol": 981, "highest_polar_longitudinal_frequency_cm-1": 520, "lines": [{"frequency_cm-1": 76, "symmetry": "Au", "relative_intensity": null, "raman_active": false, "kinetic_energy": "Fe 67%, F 33%"}, {"frequency_cm-1": 96, "symmetry": "B1u (∥ c)", "relative_intensity": 17, "raman_active": false, "kinetic_energy": "F 53%, Fe 30%, Na 16%"}, {"frequency_cm-1": 117, "symmetry": "B1g", "relative_intensity": null, "raman_active": true, "kinetic_energy": "Na 66%, F 34%"}, {"frequency_cm-1": 131, "symmetry": "B3g", "relative_intensity": null, "raman_active": true, "kinetic_energy": "F 82%, Na 18%"}, {"frequency_cm-1": 141, "symmetry": "B1u (∥ c)", "relative_intensity": 13, "raman_active": false, "kinetic_energy": "Na 67%, Fe 20%"}, {"frequency_cm-1": 143, "symmetry": "B3u (∥ a)", "relative_intensity": 0, "raman_active": false, "kinetic_energy": "Na 55%, Fe 26%, F 19%"}, {"frequency_cm-1": 174, "symmetry": "Ag", "relative_intensity": null, "raman_active": true, "kinetic_energy": "F 51%, Na 49%"}, {"frequency_cm-1": 178, "symmetry": "B3g", "relative_intensity": null, "raman_active": true, "kinetic_energy": "Na 74%, F 26%"}, {"frequency_cm-1": 190, "symmetry": "B2u (∥ b)", "relative_intensity": 6, "raman_active": false, "kinetic_energy": "Fe 55%, F 44%"}, {"frequency_cm-1": 198, "symmetry": "B1u (∥ c)", "relative_intensity": 43, "raman_active": false, "kinetic_energy": "F 52%, Fe 48%"}, {"frequency_cm-1": 211, "symmetry": "B2g", "relative_intensity": null, "raman_active": true, "kinetic_energy": "F 100%", "motion": "stretches Fe–F"}, {"frequency_cm-1": 211, "symmetry": "B2u (∥ b)", "relative_intensity": 44, "raman_active": false, "kinetic_energy": "F 48%, Na 47%"}, {"frequency_cm-1": 216, "symmetry": "B1g", "relative_intensity": null, "raman_active": true, "kinetic_energy": "F 89%"}, {"frequency_cm-1": 221, "symmetry": "B3u (∥ a)", "relative_intensity": 46, "raman_active": false, "kinetic_energy": "F 69%, Na 28%"}, {"frequency_cm-1": 222, "symmetry": "B1g", "relative_intensity": null, "raman_active": true, "kinetic_energy": "F 77%, Na 23%"}, {"frequency_cm-1": 225, "symmetry": "Ag", "relative_intensity": null, "raman_active": true, "kinetic_energy": "F 55%, Na 45%"}, {"frequency_cm-1": 261, "symmetry": "B2u (∥ b)", "relative_intensity": 8, "raman_active": false, "kinetic_energy": "F 64%, Na 32%"}, {"frequency_cm-1": 263, "symmetry": "Ag", "relative_intensity": null, "raman_active": true, "kinetic_energy": "F 94%"}, {"frequency_cm-1": 321, "symmetry": "B1u (∥ c)", "relative_intensity": 16, "raman_active": false, "kinetic_energy": "F 55%, Fe 45%", "motion": "stretches Fe–F"}, {"frequency_cm-1": 321, "symmetry": "B3g", "relative_intensity": null, "raman_active": true, "kinetic_energy": "F 95%", "motion": "stretches Fe–F"}, {"frequency_cm-1": 324, "symmetry": "Au", "relative_intensity": null, "raman_active": false, "kinetic_energy": "F 67%, Fe 33%", "motion": "stretches Fe–F"}, {"frequency_cm-1": 330, "symmetry": "B3u (∥ a)", "relative_intensity": 100, "raman_active": false, "kinetic_energy": "F 70%, Fe 30%", "motion": "stretches Fe–F"}, {"frequency_cm-1": 354, "symmetry": "B2u (∥ b)", "relative_intensity": 58, "raman_active": false, "kinetic_energy": "Fe 53%, F 44%", "motion": "stretches Fe–F"}, {"frequency_cm-1": 368, "symmetry": "Ag", "relative_intensity": null, "raman_active": true, "kinetic_energy": "F 100%", "motion": "stretches Fe–F"}, {"frequency_cm-1": 379, "symmetry": "B2u (∥ b)", "relative_intensity": 0, "raman_active": false, "kinetic_energy": "F 57%, Fe 43%", "motion": "stretches Fe–F"}, {"frequency_cm-1": 427, "symmetry": "B1u (∥ c)", "relative_intensity": 59, "raman_active": false, "kinetic_energy": "F 84%, Fe 16%", "motion": "stretches Fe–F"}, {"frequency_cm-1": 468, "symmetry": "B3g", "relative_intensity": null, "raman_active": true, "kinetic_energy": "F 97%", "motion": "stretches Fe–F"}]}, "ground_state": {"method": "r²SCAN+U", "program": "dft", "energy_above_hull_meV_per_atom": 5, "magnetic_order": "antiferromagnetic"}, "notes_on_the_results": {"notes": ["The Born charges, as means over directions and each element's atoms, are 1.12 for Na, 2.13 for Fe and −1.08 for F. A line's dipole needn't follow from the mean Born charges, since their principal values run from −1.63 to −0.80 for F."]}, "run_times": {"this_property": ["r²SCAN+U finite-difference Γ-point phonons with their ground state (10 atoms, 96 k-points, spin-polarised): 90 s on 16 vCPUs (AMD EPYC).", "r²SCAN+U single point with Berry-phase polarisation, 8 runs (10 atoms, 192 k-points, spin-polarised): 47 s to 1.8 min each on 4 vCPUs (Intel Xeon), summing to 11 min.", "r²SCAN+U single point with Berry-phase polarisation, 5 runs (10 atoms, 192 k-points, spin-polarised): 16 to 45 s each on 16 vCPUs, summing to 2.2 min.", "HSE06 single point (10 atoms, 24 k-points, spin-polarised): 34 s on 16 vCPUs (AMD EPYC).", "HSE06 DFPT permittivity and Born charges with their ground state (10 atoms, 24 k-points, further k-points of its own for the field's response, spin-polarised): 91 s on 16 vCPUs (AMD EPYC).", "Together these used 2.3 vCPU-hours."]}}